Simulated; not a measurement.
{"series": "Core levels after a step on hydroxylated monoclinic HfO₂(-111), with 2.3 terminal OH and 2.3 bridging OH per nm²: HfL₄ binds at O–H and loses L as HL", "what_changes": "the ligand L", "about": "These values are gathered from the members' own records, and the series may have further members that aren't given here. A pair of members is compared in the methods that have both. The methods disagree on it if two put it in opposite orders, each by more than any stated margin, and it's otherwise too close to tell if one is within that margin. Signs are counted likewise. A percentage is null where the mean size is within the margin. Agreement between methods doesn't show that they're right.", "quantities": [{"quantity": "Hf 4f7/2 binding energy from the clean face's vacuum level, in eV", "methods_and_checks": ["Plane-wave PAW DFT in VASP 6.6.1, as the difference of total energies with and without a core hole, corrected on a surface for the hole's periodic images. Each functional takes the same structure, which r²SCAN+rVV10 in our DFT code relaxed, mostly from a learned potential's proposal. Each element's binding energies are tied to one measured line, so the functionals' agreement on their size shows little, and it's their changes between members that test them. The runs have a frozen core, and on our test molecules r²SCAN's 2p shifts of Al, Si, P and S were on average 6 to 7% larger than all-electron PySCF's, by up to 0.6 eV, and some metals' were off by as large a share or more. A small shift whose initial- and final-state parts nearly cancel can be off by a larger one. A member with unlike atoms of an element gives the sort that its note names. Unless the quantity names an element, that atom can be of another element from one member to the next, as the one that binds comes first. Outside metals each face has its own zero, its vacuum level, so a change of binding energy between faces includes that of their potentials, and spectra wouldn't show it as it stands. Members can differ in their site and coverage, and their own records have the known errors."], "members": [{"member": "Br", "note": "4f7/2 of Hf in Br3Hf, bonded to 3 Br, and to 3 O of the surface; its own record has a doubt; its sort is unchecked against measurements", "r²SCAN": 21.84, "HSE06": 21.86, "PBEsol": 21.43}, {"member": "Cl", "note": "4f7/2 of Hf in Cl3Hf, bonded to 3 Cl, and to 3 O of the surface; its own record has a doubt; its sort is unchecked against measurements", "r²SCAN": 21.97, "HSE06": 21.99, "PBEsol": 21.55}, {"member": "I", "note": "4f7/2 of Hf in HfI3, bonded to 3 I, and to 3 O of the surface; its own record has a doubt; its sort is unchecked against measurements", "r²SCAN": 21.66, "HSE06": 21.69, "PBEsol": 21.28}, {"member": "NEtMe", "note": "4f7/2 of Hf in C9H24HfN3, bonded to 3 N, and to 2 O of the surface; its sort is unchecked against measurements", "r²SCAN": 20.63, "HSE06": 20.62, "PBEsol": 20.32}, {"member": "NEt₂", "note": "4f7/2 of Hf in C12H30HfN3, bonded to 3 N and C, and to 2 O of the surface; its sort is unchecked against measurements", "r²SCAN": 20.66, "HSE06": 20.66, "PBEsol": 20.34}, {"member": "OMe (monomer)", "note": "4f7/2 of Hf in C3H9HfO3, bonded to 3 O, and to 2 O of the surface; its sort is unchecked against measurements", "r²SCAN": 21.32, "HSE06": 21.32, "PBEsol": 20.98}, {"member": "OiPr (monomer)", "note": "4f7/2 of Hf in C9H21HfO3, bonded to 3 O, and to 2 O of the surface; its sort is unchecked against measurements", "r²SCAN": 21.25, "HSE06": 21.26, "PBEsol": 20.91}, {"member": "OtBu", "note": "4f7/2 of Hf in C12H27HfO3, bonded to 3 O, and to 2 O of the surface; its sort is unchecked against measurements", "r²SCAN": 21.36, "HSE06": 21.38, "PBEsol": 21.02}], "agreement": {"margin": 0.1, "all methods": {"on_each_member's_sign": {"agree": 8, "disagree": 0}, "on_each_pair's_order": {"agree": 25, "disagree": 0, "too_close_to_tell": 3}}, "HSE06 against r²SCAN": {"on_each_member's_sign": {"agree": 8, "disagree": 0}, "on_each_pair's_order": {"agree": 25, "disagree": 0, "too_close_to_tell": 3}, "mean_difference": 0.0113, "mean_absolute_difference_as_percent_of_the_mean_size": 0.1, "mean_absolute_difference_in_changes_between_members_as_percent_of_their_mean_size": 2.7}, "PBEsol against r²SCAN": {"on_each_member's_sign": {"agree": 8, "disagree": 0}, "on_each_pair's_order": {"agree": 25, "disagree": 0, "too_close_to_tell": 3}, "mean_difference": -0.357, "mean_absolute_difference_as_percent_of_the_mean_size": 1.7, "mean_absolute_difference_in_changes_between_members_as_percent_of_their_mean_size": 8.1}}}, {"quantity": "shift from the substrate's own line, of a surface atom that the species has changed, in eV", "methods_and_checks": ["Plane-wave PAW DFT in VASP 6.6.1, as the difference of total energies with and without a core hole, corrected on a surface for the hole's periodic images. Each functional takes the same structure, which r²SCAN+rVV10 in our DFT code relaxed, mostly from a learned potential's proposal. Each element's binding energies are tied to one measured line, so the functionals' agreement on their size shows little, and it's their changes between members that test them. The runs have a frozen core, and on our test molecules r²SCAN's 2p shifts of Al, Si, P and S were on average 6 to 7% larger than all-electron PySCF's, by up to 0.6 eV, and some metals' were off by as large a share or more. A small shift whose initial- and final-state parts nearly cancel can be off by a larger one. A member with unlike atoms of an element gives the sort that its note names. Unless the quantity names an element, that atom can be of another element from one member to the next, as the one that binds comes first. Outside metals each face has its own zero, its vacuum level, so a change of binding energy between faces includes that of their potentials, and spectra wouldn't show it as it stands. Members can differ in their site and coverage, and their own records have the known errors."], "members": [{"member": "Br", "note": "1s of surface O bonded to 2 Hf, and to Hf of the species; its own record has a doubt; its sort is unchecked against measurements", "r²SCAN": -0.14, "HSE06": -0.13, "PBEsol": -0.15}, {"member": "Cl", "note": "1s of surface O bonded to 2 Hf, and to Hf of the species; its own record has a doubt; its sort is unchecked against measurements", "r²SCAN": -0.14, "HSE06": -0.13, "PBEsol": -0.16}, {"member": "I", "note": "1s of surface O bonded to 2 Hf, and to Hf of the species; its own record has a doubt; its sort is unchecked against measurements", "r²SCAN": 0.18, "HSE06": 0.18, "PBEsol": 0.16}, {"member": "NEtMe", "note": "4f7/2 of surface Hf bonded to 6 O, and to N of the species; its sort is unchecked against measurements", "r²SCAN": -0.04, "HSE06": -0.01, "PBEsol": -0.06}, {"member": "NEt₂", "note": "4f7/2 of surface Hf bonded to 6 O, and to N of the species; its sort is unchecked against measurements", "r²SCAN": 0.02, "HSE06": 0.05, "PBEsol": 0.0}, {"member": "OMe (monomer)", "note": "4f7/2 of surface Hf bonded to 6 O, and to O of the species; its sort is unchecked against measurements", "r²SCAN": 0.17, "HSE06": 0.18, "PBEsol": 0.15}, {"member": "OiPr (monomer)", "note": "4f7/2 of surface Hf bonded to 6 O, and to O of the species; its sort is unchecked against measurements", "r²SCAN": 0.15, "HSE06": 0.17, "PBEsol": 0.14}, {"member": "OtBu", "note": "4f7/2 of surface Hf bonded to 6 O, and to O of the species; its sort is unchecked against measurements", "r²SCAN": 0.21, "HSE06": 0.24, "PBEsol": 0.19}], "agreement": {"margin": 0.1, "all methods": {"on_each_member's_sign": {"agree": 6, "disagree": 0, "too_close_to_tell": 2}, "on_each_pair's_order": {"agree": 18, "disagree": 0, "too_close_to_tell": 10}}, "HSE06 against r²SCAN": {"on_each_member's_sign": {"agree": 6, "disagree": 0, "too_close_to_tell": 2}, "on_each_pair's_order": {"agree": 18, "disagree": 0, "too_close_to_tell": 10}, "mean_difference": 0.0175, "mean_absolute_difference_as_percent_of_the_mean_size": 13.3, "mean_absolute_difference_in_changes_between_members_as_percent_of_their_mean_size": 7.9}, "PBEsol against r²SCAN": {"on_each_member's_sign": {"agree": 6, "disagree": 0, "too_close_to_tell": 2}, "on_each_pair's_order": {"agree": 18, "disagree": 0, "too_close_to_tell": 10}, "mean_difference": -0.0175, "mean_absolute_difference_as_percent_of_the_mean_size": 13.3, "mean_absolute_difference_in_changes_between_members_as_percent_of_their_mean_size": 2.5}}}, {"quantity": "N 1s binding energy from the clean face's vacuum level, in eV", "methods_and_checks": ["Plane-wave PAW DFT in VASP 6.6.1, as the difference of total energies with and without a core hole, corrected on a surface for the hole's periodic images. Each functional takes the same structure, which r²SCAN+rVV10 in our DFT code relaxed, mostly from a learned potential's proposal. Each element's binding energies are tied to one measured line, so the functionals' agreement on their size shows little, and it's their changes between members that test them. The runs have a frozen core, and on our test molecules r²SCAN's 2p shifts of Al, Si, P and S were on average 6 to 7% larger than all-electron PySCF's, by up to 0.6 eV, and some metals' were off by as large a share or more. A small shift whose initial- and final-state parts nearly cancel can be off by a larger one. A member with unlike atoms of an element gives the sort that its note names. Unless the quantity names an element, that atom can be of another element from one member to the next, as the one that binds comes first. Outside metals each face has its own zero, its vacuum level, so a change of binding energy between faces includes that of their potentials, and spectra wouldn't show it as it stands. Members can differ in their site and coverage, and their own records have the known errors."], "members": [{"member": "NEtMe", "note": "1s of N in C9H24HfN3, bonded to 2 C and Hf, and to Hf of the surface; its sort is unchecked against measurements", "r²SCAN": 402.98, "HSE06": 403.08, "PBEsol": 403.12}, {"member": "NEt₂", "note": "1s of N in C12H30HfN3, bonded to 2 C and Hf, and to Hf of the surface; its sort is unchecked against measurements", "r²SCAN": 402.87, "HSE06": 402.97, "PBEsol": 403.0}], "agreement": {"margin": 0.1, "all methods": {"on_each_member's_sign": {"agree": 2, "disagree": 0}, "on_each_pair's_order": {"agree": 1, "disagree": 0}}, "HSE06 against r²SCAN": {"on_each_member's_sign": {"agree": 2, "disagree": 0}, "on_each_pair's_order": {"agree": 1, "disagree": 0}, "mean_difference": 0.1, "mean_absolute_difference_as_percent_of_the_mean_size": 0.0, "mean_absolute_difference_in_changes_between_members_as_percent_of_their_mean_size": 0.0}, "PBEsol against r²SCAN": {"on_each_member's_sign": {"agree": 2, "disagree": 0}, "on_each_pair's_order": {"agree": 1, "disagree": 0}, "mean_difference": 0.135, "mean_absolute_difference_as_percent_of_the_mean_size": 0.0, "mean_absolute_difference_in_changes_between_members_as_percent_of_their_mean_size": 9.1}}}, {"quantity": "C 1s binding energy from the clean face's vacuum level, in eV", "methods_and_checks": ["Plane-wave PAW DFT in VASP 6.6.1, as the difference of total energies with and without a core hole, corrected on a surface for the hole's periodic images. Each functional takes the same structure, which r²SCAN+rVV10 in our DFT code relaxed, mostly from a learned potential's proposal. Each element's binding energies are tied to one measured line, so the functionals' agreement on their size shows little, and it's their changes between members that test them. The runs have a frozen core, and on our test molecules r²SCAN's 2p shifts of Al, Si, P and S were on average 6 to 7% larger than all-electron PySCF's, by up to 0.6 eV, and some metals' were off by as large a share or more. A small shift whose initial- and final-state parts nearly cancel can be off by a larger one. A member with unlike atoms of an element gives the sort that its note names. Unless the quantity names an element, that atom can be of another element from one member to the next, as the one that binds comes first. Outside metals each face has its own zero, its vacuum level, so a change of binding energy between faces includes that of their potentials, and spectra wouldn't show it as it stands. Members can differ in their site and coverage, and their own records have the known errors."], "members": [{"member": "NEtMe", "note": "1s of C in C9H24HfN3, bonded to 3 H and N; its sort is unchecked against measurements", "r²SCAN": 290.67, "HSE06": 290.71, "PBEsol": 290.64}, {"member": "NEt₂", "note": "1s of C in C12H30HfN3, bonded to 2 H, N and C; its sort is unchecked against measurements", "r²SCAN": 290.55, "HSE06": 290.59, "PBEsol": 290.55}, {"member": "OMe (monomer)", "note": "1s of C in C3H9HfO3, bonded to 3 H and O; its sort is unchecked against measurements", "r²SCAN": 291.98, "HSE06": 292.02, "PBEsol": 291.91}, {"member": "OiPr (monomer)", "note": "1s of C in C9H21HfO3, bonded to H, O and 2 C; its sort is unchecked against measurements", "r²SCAN": 291.83, "HSE06": 291.89, "PBEsol": 291.84}, {"member": "OtBu", "note": "1s of C in C12H27HfO3, bonded to O and 3 C; its sort is unchecked against measurements", "r²SCAN": 291.84, "HSE06": 291.94, "PBEsol": 291.85}], "agreement": {"margin": 0.1, "all methods": {"on_each_member's_sign": {"agree": 5, "disagree": 0}, "on_each_pair's_order": {"agree": 6, "disagree": 0, "too_close_to_tell": 4}}, "HSE06 against r²SCAN": {"on_each_member's_sign": {"agree": 5, "disagree": 0}, "on_each_pair's_order": {"agree": 8, "disagree": 0, "too_close_to_tell": 2}, "mean_difference": 0.056, "mean_absolute_difference_as_percent_of_the_mean_size": 0.0, "mean_absolute_difference_in_changes_between_members_as_percent_of_their_mean_size": 3.5}, "PBEsol against r²SCAN": {"on_each_member's_sign": {"agree": 5, "disagree": 0}, "on_each_pair's_order": {"agree": 6, "disagree": 0, "too_close_to_tell": 4}, "mean_difference": -0.016, "mean_absolute_difference_as_percent_of_the_mean_size": 0.0, "mean_absolute_difference_in_changes_between_members_as_percent_of_their_mean_size": 5.0}}}, {"quantity": "O 1s binding energy from the clean face's vacuum level, in eV", "methods_and_checks": ["Plane-wave PAW DFT in VASP 6.6.1, as the difference of total energies with and without a core hole, corrected on a surface for the hole's periodic images. Each functional takes the same structure, which r²SCAN+rVV10 in our DFT code relaxed, mostly from a learned potential's proposal. Each element's binding energies are tied to one measured line, so the functionals' agreement on their size shows little, and it's their changes between members that test them. The runs have a frozen core, and on our test molecules r²SCAN's 2p shifts of Al, Si, P and S were on average 6 to 7% larger than all-electron PySCF's, by up to 0.6 eV, and some metals' were off by as large a share or more. A small shift whose initial- and final-state parts nearly cancel can be off by a larger one. A member with unlike atoms of an element gives the sort that its note names. Unless the quantity names an element, that atom can be of another element from one member to the next, as the one that binds comes first. Outside metals each face has its own zero, its vacuum level, so a change of binding energy between faces includes that of their potentials, and spectra wouldn't show it as it stands. Members can differ in their site and coverage, and their own records have the known errors."], "members": [{"member": "OMe (monomer)", "note": "1s of O in C3H9HfO3, bonded to C and Hf, and to Hf of the surface; its sort is unchecked against measurements", "r²SCAN": 536.93, "HSE06": 536.94, "PBEsol": 537.01}, {"member": "OiPr (monomer)", "note": "1s of O in C9H21HfO3, bonded to C and Hf, and to Hf of the surface; its sort is unchecked against measurements", "r²SCAN": 536.61, "HSE06": 536.62, "PBEsol": 536.69}, {"member": "OtBu", "note": "1s of O in C12H27HfO3, bonded to C and Hf, and to Hf of the surface; its sort is unchecked against measurements", "r²SCAN": 536.52, "HSE06": 536.54, "PBEsol": 536.59}], "agreement": {"margin": 0.1, "all methods": {"on_each_member's_sign": {"agree": 3, "disagree": 0}, "on_each_pair's_order": {"agree": 2, "disagree": 0, "too_close_to_tell": 1}}, "HSE06 against r²SCAN": {"on_each_member's_sign": {"agree": 3, "disagree": 0}, "on_each_pair's_order": {"agree": 2, "disagree": 0, "too_close_to_tell": 1}, "mean_difference": 0.0133, "mean_absolute_difference_as_percent_of_the_mean_size": 0.0, "mean_absolute_difference_in_changes_between_members_as_percent_of_their_mean_size": 2.4}, "PBEsol against r²SCAN": {"on_each_member's_sign": {"agree": 3, "disagree": 0}, "on_each_pair's_order": {"agree": 2, "disagree": 0, "too_close_to_tell": 1}, "mean_difference": 0.0767, "mean_absolute_difference_as_percent_of_the_mean_size": 0.0, "mean_absolute_difference_in_changes_between_members_as_percent_of_their_mean_size": 2.4}}}]}